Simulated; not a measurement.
{"formula": "BaCr2PaO8", "space_group": "P-1", "property": "magnetic ground state among collinear orders", "method": {"name": "r²SCAN+U (U = 1 eV on Cr)", "program": "dft", "known_error": "On oxides and halides with a U in our tests, it told rightly whether a magnet has a net moment or is an antiferromagnet in 158 of 184, missed measured ordered moments by 0.3 μB on average, and gave an order to 10 of 11 that really have none."}, "notes": ["The moments are spins alone, and a site's is that within a sphere whose radius is about 0.4 of its atom's shortest bond.", "A label such as Cr2 counts that element's sites, in the structure's order.", "The values with spin–orbit coupling rest on a further run, with no atom moved and the spins started along c. All the others leave it out.", "Few compounds of Pa have been made, so a missing competing phase is likelier than usual.", "With a U, an order of the d orbitals can distort a crystal far more than it really does."], "caution": "Some of these results are doubtful; see the notes after them.", "structure": {"cell": {"a": 5.692, "b": 9.333, "c": 9.466, "alpha": 63.25, "beta": 73.26, "gamma": 73.42}, "sites": [["Ba", "2i", 0.1854, 0.7182, 0.7782], ["Cr", "2i", 0.1431, 0.199, 0.5287], ["Cr", "2i", 0.394, 0.2919, 0.9637], ["Pa", "1a", 0, 0, 0], ["Pa", "1h", 0.5, 0.5, 0.5], ["O", "2i", 0.11, 0.0737, 0.7277], ["O", "2i", 0.1314, 0.6583, 0.5105], ["O", "2i", 0.1987, 0.1122, 0.4055], ["O", "2i", 0.2118, 0.1404, 0.0187], ["O", "2i", 0.2454, 0.4157, 0.0568], ["O", "2i", 0.2973, 0.8014, 0.9972], ["O", "2i", 0.379, 0.3082, 0.4775], ["O", "2i", 0.409, 0.4104, 0.7517]], "relaxed_in": "r²SCAN+U (U = 1 eV on Cr)", "starting_structure": "a calculated one from the Alexandria database"}, "values": {"magnetic_order": "ferromagnetic", "kind_of_order_is_decided_in_this_method": true, "net_moment_μB_per_formula_unit": 3.0, "magnetisation_T": 0.17, "site_moments_μB": {"Cr2": 1.39, "Cr1": 0.76, "Pa1": 0.08, "Pa2": 0.08, "O3": -0.05}, "with_spin_orbit": {"sizes_of_spin_moments_μB": {"Cr": {"from": 0.76, "to": 1.39}}, "net_spin_moment_μB_per_formula_unit": 3.0}, "without_it_on_the_same_k_points": {"sizes_of_spin_moments_μB": {"Cr": {"from": 0.76, "to": 1.39}}, "net_spin_moment_μB_per_formula_unit": 3.0}, "list_of_orders_from_another_structure_or_filling": [{"order": "parallel spins", "energy_meV_per_magnetic_atom": 0}, {"order": "spins opposed in all of the Cr–Cr pairs at 4.74 Å and none at 5.19 Å", "energy_meV_per_magnetic_atom": 2.7}, {"order": "spins opposed in none of the Cr–Cr pairs at 4.74 Å and all at 5.19 Å", "energy_meV_per_magnetic_atom": 7.5}, {"order": "spins opposed in all of the Cr–Cr pairs at 4.74 Å and all at 5.19 Å", "energy_meV_per_magnetic_atom": 8.1}]}, "ground_state": {"method": "r²SCAN+U", "program": "dft", "energy_above_hull_meV_per_atom": 196}, "notes_on_the_results": {"notes": ["By their coarse meshes of k-points, the list's energies can be several meV off.", "The runs in the list of orders had another structure, spin state or filling of the orbitals than the ground state, so their energies don't measure the coupling of its spins.", "The crystal's relaxation began in space group P-3m1 with 12 atoms in the primitive cell, and didn't keep that symmetry.", "This is the lowest state found from 19 collinear starts. The list's distances and energies, per Cr, are from rougher runs with fewer k-points, on the structure to which parallel spins first relaxed. With the two compared states relaxed and with the full k-points, the best other state (spins opposed in all of the pairs at 4.74 Å and all at 5.19 Å) lies 3.0 meV per Cr higher. The list leaves out further states, from +8.7 up.", "Parallel spins gain 99 meV per Cr by a distortion that changes the crystal's symmetry, to which an opposed order led, and the comparison allows for that.", "The electrons with a U may settle in several states, and this is the lowest that a search found in this cell. The orbitals with a U have less symmetry than the starting structure, and the atoms were free to follow.", "In our tests on oxides of tetravalent or pentavalent Cr, so narrow a gap in r²SCAN with a U was typically a quarter of HSE06's. So it may be several times too narrow, though the only one that we could set against measurement was too wide."]}}